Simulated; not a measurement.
{"formula": "CeRh2Ge2", "space_group": "I4/mmm", "property": "surface energy and work function", "of": {"face": "(1 0 1)", "termination": "half a plane of Ce, with Rh at 0.97 Å beneath it as cut"}, "method": {"name": "r²SCAN on a slab", "program": "dft"}, "notes": ["The cut leaves half of one plane on each side, and a face that ends in a whole plane can have very different values.", "The cut breaks 17.0 Ce–Ge (3.23 Å), 17.0 Ce–Rh (3.35 Å), 8.5 Rh–Ge (2.46 Å) and 8.5 Rh–Rh (2.95 Å) bonds per nm², for the two new faces together.", "The slab is bare and stoichiometric. A learned potential (PET-OMat) chose its cut and starting positions, from which r²SCAN relaxed it.", "The remaining notes are on the crystal's structure and ground state.", "r²SCAN leaves the 4f electron of trivalent Ce at the Fermi level, which can make an insulator a metal. A partly filled 4f shell has several states in r²SCAN, and a calculation can end in one that is up to 0.1 eV per atom above the lowest.", "r²SCAN can give a metal moments that are too large, or that the real one lacks, and can choose the wrong order."], "caution": "Some of these results are doubtful; see the notes after them.", "values": {"surface_energy_J_per_m2": null, "work_function_eV": null}, "structure": {"cell": {"a": 4.169, "c": 10.473}, "sites": [["Ce", "2a", 0, 0, 0], ["Rh", "4d", 0, 0.5, 0.25], ["Ge", "4e", 0, 0, 0.3745]], "relaxed_in": "r²SCAN", "starting_structure": "a calculated one from the Materials Project", "slab": {"atoms": 30, "thickness_A": 11.6, "surface_cell": {"a": 4.17, "b": 11.27, "gamma": 90.0}}}, "ground_state": {"method": "r²SCAN", "program": "dft", "energy_above_hull_meV_per_atom": 0, "magnetic_order": "ferromagnetic", "kind_of_order_is_decided_in_this_method": false}, "notes_on_the_results": {"notes": ["Those differ slightly, which adds to the error of any difference between the runs, and can by itself fail a check.", "The slab, or the cell that it's set against, may not have kept the crystal's state of spins and orbitals. So its figures are unreliable, and none is given as a value.", "The remaining notes are on the crystal's structure and ground state.", "Learned potentials relaxed some other structures of this formula and put them higher, and DFT didn't calculate them, so one may still be lower.", "The magnetic order is undecided, since the runs disagree on how the lowest states rank.", "The magnetic order is in doubt, since the runs that ranked the orders may have filled the orbitals differently."], "on_the_method": {"known_error": "None applies, since it gives no value."}}, "run_times": {"this_property": ["The learned potential PET-OMat, first guess at the structure, which DFT may not use (5 atoms): 8 s on 4 vCPUs (AMD EPYC).", "The learned potential PET-OMat, screening and relaxations of candidate slabs, 3 runs (at most 96 atoms): from 34 s (1 face) to 3.0 min (13 faces) on 16 vCPUs, summing to 4.2 min.", "r²SCAN relaxation in a fixed cell, 3 runs (spin-polarised, cell with vacuum): from 87 s (10 atoms, 81 k-points, 4 steps) to 33 min (30 atoms, 36 k-points, 10 steps) on 16 vCPUs (AMD EPYC), summing to 39 min.", "r²SCAN relaxation in a fixed cell (15 atoms, 81 k-points, spin-polarised, cell with vacuum, 4 steps): 11 min on 32 vCPUs (AMD EPYC).", "r²SCAN single point (10 atoms, 169 k-points, spin-polarised, cell with vacuum): 7.6 min on 4 vCPUs (AMD EPYC).", "r²SCAN single point, 2 runs (spin-polarised, cell with vacuum): 3.9 min (20 atoms, 100 k-points) and 23 min (30 atoms, 65 k-points) on 16 vCPUs (AMD EPYC).", "r²SCAN single point (15 atoms, 169 k-points, spin-polarised, cell with vacuum): 13 min on 32 vCPUs (AMD EPYC).", "r²SCAN single point (5 atoms, 13×13×13 k-mesh, spin-polarised): 31 s on 4 vCPUs (AMD EPYC).", "r²SCAN single point, 5 runs (spin-polarised): from 39 s (5 atoms, 2,873 k-points) to 90 s (20 atoms, 91 k-points, cell with vacuum) on 16 vCPUs (AMD EPYC), summing to 5.0 min.", "r²SCAN relaxation in a fixed cell, with its SCF unconverged (15 atoms, 81 k-points, spin-polarised, cell with vacuum): 5.0 min on 16 vCPUs (AMD EPYC).", "r²SCAN single point, with its SCF unconverged (15 atoms, 169 k-points, spin-polarised, cell with vacuum): 7.1 min on 16 vCPUs (AMD EPYC).", "r²SCAN relaxation in a fixed cell (20 atoms, 45 k-points, spin-polarised, cell with vacuum, 8 steps): 1.8 min on 16 vCPUs (AMD EPYC).", "Together these used 37 vCPU-hours.", "These runs were for 5 cuts of its faces together."]}}